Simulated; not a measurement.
{"formula": "NiIr", "space_group": "R-3m", "property": "magnetic ground state among collinear orders", "method": {"name": "r²SCAN", "program": "dft", "known_error": "On metals of V to Ni other than oxides and halides in our tests, it told rightly whether a magnet has a net moment or is an antiferromagnet in 82 of 96, made strong magnets' net moments 14% too large on average, and gave moments to 13 of 22 that have no magnetic order. Its competing phases and elements may have used one too. Put on one zero, their energies agreed within 0.13 meV per atom in nine of ten, but about one magnetic run in fifty ended in another state."}, "notes": ["The moments are spins alone, and a site's is that within a sphere whose radius is about 0.4 of its atom's shortest bond.", "The values with spin–orbit coupling rest on a further run, with no atom moved and the spins started along c. All the others leave it out.", "Moments that are too large can reverse the polarisation's sign, as they do in iron.", "In our tests r²SCAN made most magnetic metals' net moments too large, a few by over half. A weak moment can be several times too large, and even a large one may not be real."], "caution": "Some of these results are doubtful; see the notes after them.", "values": {"magnetic_order": "ferromagnetic", "kind_of_order_is_decided_in_this_method": false, "net_moment_μB_per_formula_unit": 1.28, "magnetisation_T": 0.59, "site_moments_μB": {"Ni": 0.89, "Ir": 0.45}, "spin_polarisation_at_fermi_level_percent": -18, "with_spin_orbit": {"sizes_of_spin_moments_μB": {"Ni": 0.84, "Ir": 0.37}, "net_spin_moment_μB_per_formula_unit": 1.16}, "without_it_on_the_same_k_points": {"sizes_of_spin_moments_μB": {"Ni": 0.88, "Ir": 0.46}, "net_spin_moment_μB_per_formula_unit": 1.28}, "list_of_orders": [{"order": "parallel spins", "energy_meV_per_magnetic_atom": 0}, {"order": "spins opposed in none of the Ni–Ni pairs at 2.65 Å, all at 4.45 Å and none at 4.59 Å (no moment on Ir)", "energy_meV_per_magnetic_atom": 8.1}, {"order": "spins opposed in 2/3 of the Ni–Ni pairs at 2.65 Å, 1/3 at 4.45 Å and 2/3 at 4.59 Å (0.7 μB on Ni and no moment on Ir)", "energy_meV_per_magnetic_atom": 9.6}, {"order": "spins opposed in 2/3 of the Ni–Ni pairs at 2.65 Å, 1/3 at 4.45 Å and 1/3 at 4.59 Å (0.6 μB on Ni and no moment on Ir)", "energy_meV_per_magnetic_atom": 16.6}]}, "structure": {"cell": {"a": 2.651, "c": 12.544}, "sites": [["Ni", "3a", 0, 0, 0], ["Ir", "3b", 0, 0, 0.5]], "relaxed_in": "r²SCAN", "starting_structure": "a calculated one from the Materials Project"}, "ground_state": {"method": "r²SCAN", "program": "dft", "energy_above_hull_meV_per_atom": 42}, "notes_on_the_results": {"notes": ["By their coarse meshes of k-points, the list's energies can be several meV off.", "The polarisation is averaged over about 0.1 eV, and is negative since it favours the minority spin.", "The crystal lies 42 meV per atom above another structure of this formula, one from Alexandria in space group I4_1/amd.", "The magnetic order is undecided, since the lowest states are too close to rank with confidence. One of them has opposed spins and no net moment, and the values are for another.", "This is the lowest state found from 11 collinear starts. The list's distances and energies, per Ni or Ir atom, are from rougher runs with fewer k-points, on the structure relaxed from parallel spins. With the two compared states relaxed and with the full k-points, the best other state lies 3.4 meV per Ni or Ir atom higher. The list leaves out further states, from +18.0 up."]}}